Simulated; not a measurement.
{"formula": "CaPd2Al2", "space_group": "P4/nmm", "property": "optical response and colour of a metal", "method": {"name": "r²SCAN", "program": "dft", "known_error": "In our tests on 21 metals, its reflectance near 633 nm missed the measured one by 4 percentage points in the median, but by 19 to 28 in copper, TiN and AuAl₂, and in an earlier test by 38 in VN."}, "notes": ["The spectrum is that of independent particles, without local fields or spin–orbit coupling. The free electrons' damping isn't calculated, but taken as 0.1 eV. The transitions between bands are smeared by 0.1 eV, and their lifetimes, which would smooth peaks and dips, are left out.", "A reflectance is a flat surface's at normal incidence, and the colour is that of its mirror reflection in daylight. They and ε are means over polarisations. The film is free-standing and has that mean ε, and the sunlight is AM1.5G. The sphere is far smaller than the wavelength, and a value for a range is a mean over photon energy.", "The lowest plasmon is taken as the first energy at which ε₁ rises through zero with an ε₂ under 2, or under 5 if that zero is sharp. The strongest peak of energy loss can lie far higher. Over 8 eV ε₁ often grazes zero, so the plasmon can be many eV wide, and another zero could have counted. Its energy hasn't been tested against measurement."], "structure": {"origin_choice": 2, "cell": {"a": 4.33, "c": 10.07}, "sites": [["Ca", "2c", 0.25, 0.25, 0.2455], ["Pd", "2a", 0.75, 0.25, 0], ["Pd", "2c", 0.25, 0.25, 0.6318], ["Al", "2b", 0.75, 0.25, 0.5], ["Al", "2c", 0.25, 0.25, 0.8777]], "relaxed_in": "r²SCAN", "starting_structure": "a calculated one from the Alexandria database"}, "values": {"unscreened_plasma_energy_of_free_electrons_eV": 5.29, "least_unscreened_plasma_energy_over_polarisations_eV": 4.38, "polarisation_of_plasmon_and_onset": "across c", "lowest_plasmon_eV": 11.31, "interband_onset_eV": null, "reflectance_percent": {"450 nm": 63, "550 nm": 70, "633 nm": 76, "650 nm": 77}, "permittivity_at_633_nm": {"ε1": -13, "ε2": 8.5}, "interband_ε2": {"0.5 eV": 122, "0.75 eV": 67, "1 eV": 39, "1.25 eV": 20, "1.5 eV": 15, "2 eV": 7.9, "3 eV": 3.9, "5 eV": 5.2}, "plasmonic_quality_−ε1/ε2_at_633_nm": 1.6, "colour_CIELAB": {"L*": 88, "a*": -2, "b*": 7, "C*": 7}, "sunlight_absorbed_by_an_opaque_piece_percent": 24, "daylight_through_a_10_nm_film_percent": 40, "width_of_hyperbolic_range_eV": 0.0, "absorption_of_a_small_sphere_in_water_um2_per_um3": {"400 to 700 nm": 36, "700 to 1350 nm": 3.0}, "mean_interband_ε2_from_800_to_2500_nm": 47}, "ground_state": {"method": "r²SCAN", "program": "dft", "energy_above_hull_meV_per_atom": 29, "magnetic_order": "none"}, "notes_on_the_results": {"notes": ["The free electrons' plasma energy is 5.29 eV (5.7 across c and 4.4 along c). The plasmon is given for light polarised across c, where the crystal conducts best. That polarisation's ε₁ first rises through zero at 4.54 eV, but with an ε₂ of 4.3 that is too damped to count as a plasmon. With such a loss a zero counts only if its width is under a fifth of its energy, and this one's width is more than that energy. The lowest zero that is sharp, or has little loss, is the plasmon at 11.31 eV.", "Up to 8 eV, the mean ε₂ of the transitions between bands has a local peak of 5.3 at 4.9 eV. For light polarised across c, the ε₂ of the transitions between bands is already over 1 at 0.3 eV, the lowest energy that is looked at, so no onset is given. A clear window, in which it stays under 1 just above the plasmon, is looked for only where the plasmon lies under 5 eV.", "At 633 nm, depending on the polarisation, it reflects 73% across c and 82% along c, a contrast of 9 points.", "Between 0.5 and 5 eV, a small sphere of it in water absorbs with its most prominent peak at 3.00 eV, where its cross-section for each volume is 87 μm² per μm³ and ε is −3.4 + 2.6i for the polarisation that absorbs most. The sphere's plasmon needs ε₁ near −3.5 and a small ε₂.", "From 7.26 eV to 8 eV, the highest that is looked at, ε₁ is negative for one polarisation and positive for another, and that is the widest of several such stretches. But to count as hyperbolic it has to be larger in size than ε₂ in both, and no such range is 0.05 eV wide. Within that stretch it comes nearest at 7.32 eV, where ε is 0.20 + 2.6i across c and −0.18 + 2.5i along c."]}, "run_times": {"this_property": ["r²SCAN single point with independent-particle optics (10 atoms, 294 k-points, 86 empty bands, k·p interpolation between the k-points): 16 min on 4 vCPUs (AMD EPYC)."]}}